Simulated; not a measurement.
{"material": "amorphous SiO₂/largely crystalline HfO₂ with an oxide layer of 75% Dy and 25% Cs", "family": "dipole layers between amorphous silica and largely crystalline hafnia", "design": {"dopant": "Dy", "codopant": "Cs", "share": 25}, "added_cations_1e14_per_cm2": {"Cs": 1.81, "Dy": 5.44}, "method": "Learned potentials made this structure. NEP89 quenched the two films, and PET-MAD relaxed them, and then, with every mass set to 25 u, melted the middle of the stack at 5000 K, held it at 3200 K for 4.5 ps, cooled it to 1400 K in 9 ps and then to 100 K, and relaxed it. r²SCAN in our DFT code at 500 eV (PAW, Γ point, dipole correction) then relaxed it for up to 12 steps, towards 0.12 eV/Å. Atoms tagged 0 stayed where the potentials put them, and those tagged 2 moved as one body. The undoped stacks' and crystalline oxides' values were calculated beforehand in our DFT code, with the same PAW files. A threshold shift is the vacuum step of a blank, which is the same stack with a layer of HfO₂, less this stack's. The learned potential is poor for open 4f shells, so it melted Y in place of Dy, and only the DFT relaxation tells the two apart. There Dy is trivalent, with its 4f electrons held in the core, so their levels are left out of the gap.", "check_against_measurements": "This method missed its check: for six elements, differences between mean shifts were 0.32 V off, where 0.25 was allowed and predicting no change gives 0.44. That supports a large change's direction, and not its size. The other quantities are unchecked. No measured shift was compared for Cs. Measured with Dy alone, in other stacks: about −0.25 V from a 1 nm cap, of which an unknown share reached the interface (Van Elshocht et al., Journal of Vacuum Science and Technology B 27, 209, 2009).", "limits": "There is no silicon channel, gate metal or fixed charge, and the layer was put at the interface by hand. The potentials have no explicit long-range electrostatics. PET-MAD's energies favour large dipoles more than r²SCAN's do, so it probably exaggerates differences between layers. The slab's free faces can set its gap. The melt's height is fixed by an assumed volume for each oxide, which the added thickness mostly repeats.", "note": "This is one small glass. Its step scatters from glass to glass by 0.6 to 1.2 V, depending on the layer, so only the mean of many is a prediction. A state's shares are as our DFT code divides it among the atoms, and another division would give other shares.", "caution": "Some of these results are doubtful; see the notes after them.", "zero_of_the_shifts": "The blank only adds HfO₂ to HfO₂, which should shift nothing, yet its vacuum step lies 0.26 ± 0.05 V from that of the stack with no layer, for an unknown cause. So the zero of these shifts is unsure by about that much, and those from the blank were mostly more negative than the measured ones.", "threshold_shift_of_all_cells_V": {"mean": -0.76, "standard_error": 0.079, "cells": 125, "mean_from_the_stack_with_no_layer": -0.489}, "r2SCAN": {"vacuum_step_hafnia_less_silica_eV": 0.793, "slab_gap_eV": 3.024, "highest_filled_state_shares": {"O": 0.94, "Si": 0.0, "Hf": 0.03, "Dy": 0.01, "Cs": 0.01}, "lowest_empty_state_shares": {"O": 0.66, "Si": 0.3, "Hf": 0.0, "Dy": 0.03, "Cs": 0.0}, "threshold_shift_V": -2.655, "largest_force_left_eV_per_angstrom": 0.031, "dopants": {"Cs": {"effective_coordination_number": 6.6, "oxygen_bond_angstrom": 3.111, "share_of_its_oxygens_on_Si": 0.38, "share_of_its_oxygens_on_Hf": 0.62}, "Dy": {"effective_coordination_number": 4.75, "oxygen_bond_angstrom": 2.195, "share_of_its_oxygens_on_Si": 0.32, "share_of_its_oxygens_on_Hf": 0.64}}, "Si_O_Si_bridges": 42, "oxygens_on_one_Si": 11, "O_O_bonds": 0}, "structure_from_the_learned_potentials": {"cell_angstrom": [10.5, 10.5, 30.0], "elements": "O O O O Si O Si O O O O O Si O O Si Si Si O Si Si O O O Si O Si O O Si O O O Si O O O O O Si Si O O Si O O O O O Si Si O O O O O O Si Si O Si O O O Si Si O O Si O O Si O Hf Hf O O O O O O O O O O O O Hf O O Hf Hf O O O Hf Hf O O Hf O Hf Hf O Hf Hf Hf Hf O O Hf O Hf O O O O O O O O O O Hf O O O O Hf Hf Hf Hf O O O O Hf O Hf O O Hf O O O O O O Dy Cs Dy Dy Dy O O O O Dy Cs O Dy O", "tags": "010011110010000101000110111100010010000011101100100010111111000110101101212112222211122112221222111211121121112222121111211121222112122222212111111111111111111111", "positions_angstrom": [[7.958, 3.794, 7.828], [6.238, 8.774, 10.242], [5.118, 6.359, 5.528], [9.864, 5.05, 6.277], [2.918, 9.713, 9.776], [0.927, 2.904, 10.058], [3.469, 5.172, 10.567], [5.965, 0.263, 12.139], [9.252, 0.925, 7.98], [0.346, 1.408, 5.846], [4.824, 6.075, 10.311], [6.62, 9.999, 7.842], [1.799, 3.466, 8.791], [5.679, 4.941, 7.617], [5.818, 0.955, 5.669], [0.803, 6.599, 11.534], [1.825, 1.175, 6.524], [6.922, 9.876, 11.261], [1.164, 7.209, 6.735], [4.845, 2.131, 6.22], [5.746, 4.946, 5.984], [6.452, 4.108, 9.912], [3.672, 4.294, 11.908], [1.703, 10.051, 6.53], [0.908, 1.308, 10.641], [3.087, 9.004, 11.235], [8.314, 7.237, 12.188], [7.129, 6.167, 11.725], [5.318, 7.782, 7.858], [0.31, 5.913, 7.309], [3.46, 8.271, 6.183], [2.093, 6.166, 10.6], [8.858, 8.914, 9.009], [5.643, 9.071, 8.791], [2.019, 10.145, 13.561], [2.117, 8.838, 8.608], [7.311, 4.863, 5.519], [4.976, 3.59, 5.468], [1.847, 2.175, 7.812], [2.095, 8.552, 7.01], [8.864, 7.342, 9.341], [7.793, 0.394, 10.294], [3.277, 2.0, 13.527], [9.296, 1.217, 6.35], [8.942, 6.943, 13.569], [3.209, 4.056, 9.38], [4.357, 10.012, 9.109], [9.771, 6.56, 8.334], [7.427, 6.593, 9.301], [6.4, 3.652, 8.301], [5.002, 7.804, 6.258], [8.697, 2.614, 5.774], [9.58, 7.008, 10.881], [8.28, 0.032, 5.8], [10.361, 0.223, 10.104], [1.676, 1.493, 15.584], [0.518, 5.37, 12.477], [9.004, 0.016, 9.288], [0.596, 2.744, 15.801], [1.006, 8.017, 12.262], [6.719, 10.214, 6.205], [3.318, 1.574, 5.946], [5.481, 2.404, 7.73], [0.714, 1.59, 12.172], [2.713, 0.844, 14.52], [8.514, 4.124, 6.332], [2.325, 0.682, 10.123], [6.064, 8.851, 5.58], [6.426, 5.747, 10.292], [7.904, 8.802, 12.05], [1.253, 4.799, 8.041], [2.392, 8.806, 12.71], [6.213, 2.372, 22.708], [8.826, 9.453, 20.267], [7.677, 2.37, 24.101], [4.541, 7.552, 16.505], [10.213, 4.155, 20.879], [0.96, 5.873, 22.712], [0.96, 9.377, 22.708], [0.962, 2.376, 22.718], [8.935, 9.386, 22.511], [3.724, 7.626, 24.467], [7.319, 6.143, 19.234], [7.12, 9.106, 19.352], [7.268, 7.291, 16.766], [6.53, 4.118, 24.53], [3.687, 9.387, 22.512], [8.4, 5.834, 17.226], [3.845, 0.043, 15.339], [3.722, 4.124, 24.478], [5.1, 7.621, 23.002], [7.682, 5.87, 24.1], [7.08, 4.158, 17.447], [1.285, 7.625, 24.52], [8.938, 2.374, 22.519], [5.094, 0.623, 23.0], [6.105, 4.243, 19.176], [4.96, 0.605, 20.86], [10.175, 2.419, 18.883], [10.344, 0.626, 23.003], [2.452, 0.672, 20.617], [3.3, 8.653, 15.684], [3.614, 9.491, 20.366], [6.535, 7.621, 24.526], [3.492, 5.775, 20.339], [6.156, 0.512, 18.866], [7.682, 9.374, 24.097], [3.584, 2.345, 20.32], [2.304, 2.374, 18.721], [10.147, 0.561, 20.858], [2.432, 5.873, 24.097], [6.209, 9.372, 22.712], [2.431, 2.374, 24.106], [8.97, 4.125, 24.474], [2.394, 4.059, 20.539], [1.278, 0.623, 24.53], [0.927, 3.874, 16.924], [1.916, 6.094, 19.038], [1.963, 8.876, 19.425], [7.732, 0.895, 20.101], [8.969, 0.622, 24.476], [9.687, 7.602, 20.8], [4.873, 4.186, 20.913], [8.861, 5.724, 20.435], [6.527, 0.623, 24.526], [10.141, 6.876, 16.585], [3.72, 0.626, 24.474], [1.281, 4.127, 24.532], [10.347, 7.626, 22.999], [8.996, 2.36, 20.446], [0.752, 7.628, 18.24], [10.346, 4.122, 23.006], [7.678, 3.905, 20.415], [8.937, 5.876, 22.515], [8.974, 7.627, 24.468], [3.689, 5.871, 22.514], [2.431, 9.378, 24.096], [3.687, 2.378, 22.52], [5.094, 4.119, 23.006], [9.903, 5.616, 18.738], [6.211, 5.869, 22.715], [1.022, 4.009, 18.958], [4.49, 7.611, 20.756], [6.941, 0.973, 17.17], [8.649, 4.787, 15.518], [3.18, 7.875, 13.766], [9.677, 2.022, 15.882], [0.777, 3.691, 14.468], [5.769, 7.637, 18.311], [8.855, 9.535, 15.62], [5.249, 2.262, 12.629], [1.683, 3.405, 12.618], [7.625, 2.669, 15.933], [9.977, 9.282, 18.633], [4.705, 5.636, 18.767], [4.62, 9.663, 18.613], [5.201, 2.415, 18.982], [1.031, 0.539, 19.018], [5.714, 5.817, 14.536], [6.401, 2.841, 14.123], [10.336, 5.71, 14.754], [1.672, 8.538, 16.723]]}, "structure_after_r2SCAN": {"cell_angstrom": [10.5, 10.5, 30.0], "elements": "O O O O Si O Si O O O O O Si O O Si Si Si O Si Si O O O Si O Si O O Si O O O Si O O O O O Si Si O O Si O O O O O Si Si O O O O O O Si Si O Si O O O Si Si O O Si O O Si O Hf Hf O O O O O O O O O O O O Hf O O Hf Hf O O O Hf Hf O O Hf O Hf Hf O Hf Hf Hf Hf O O Hf O Hf O O O O O O O O O O Hf O O O O Hf Hf Hf Hf O O O O Hf O Hf O O Hf O O O O O O Dy Cs Dy Dy Dy O O O O Dy Cs O Dy O", "tags": "010011110010000101000110111100010010000011101100100010111111000110101101212112222211122112221222111211121121112222121111211121222112122222212111111111111111111111", "positions_angstrom": [[7.958, 3.794, 7.828], [6.25, 8.752, 10.223], [5.118, 6.359, 5.528], [9.864, 5.05, 6.277], [2.923, 9.688, 9.798], [0.922, 2.887, 10.035], [3.464, 5.075, 10.603], [5.948, 0.191, 12.126], [9.252, 0.925, 7.98], [0.346, 1.408, 5.846], [4.804, 6.001, 10.336], [6.62, 9.999, 7.842], [1.799, 3.466, 8.791], [5.679, 4.941, 7.617], [5.818, 0.955, 5.669], [0.794, 6.48, 11.587], [1.825, 1.175, 6.524], [6.938, 9.828, 11.268], [1.164, 7.209, 6.735], [4.845, 2.131, 6.22], [5.746, 4.946, 5.984], [6.456, 4.083, 9.897], [3.654, 4.158, 11.915], [1.703, 10.051, 6.53], [0.924, 1.306, 10.637], [3.079, 8.927, 11.224], [8.298, 7.17, 12.197], [7.104, 6.116, 11.729], [5.318, 7.782, 7.858], [0.31, 5.913, 7.309], [3.46, 8.271, 6.183], [2.077, 6.039, 10.647], [8.858, 8.914, 9.009], [5.643, 9.071, 8.791], [1.962, 10.058, 13.476], [2.117, 8.838, 8.608], [7.311, 4.863, 5.519], [4.976, 3.59, 5.468], [1.847, 2.175, 7.812], [2.095, 8.552, 7.01], [8.855, 7.329, 9.358], [7.807, 0.366, 10.31], [3.219, 1.865, 13.635], [9.296, 1.217, 6.35], [8.883, 6.834, 13.586], [3.225, 4.018, 9.356], [4.357, 10.012, 9.109], [9.771, 6.56, 8.334], [7.415, 6.572, 9.302], [6.4, 3.652, 8.301], [5.002, 7.804, 6.258], [8.697, 2.614, 5.774], [9.54, 6.936, 10.893], [8.28, 0.032, 5.8], [10.395, 0.214, 10.072], [1.511, 1.265, 15.566], [0.487, 5.27, 12.54], [9.018, 0.009, 9.302], [0.396, 2.467, 15.824], [0.977, 7.935, 12.215], [6.719, 10.214, 6.205], [3.318, 1.574, 5.946], [5.481, 2.404, 7.73], [0.699, 1.574, 12.16], [2.613, 0.657, 14.561], [8.514, 4.124, 6.332], [2.344, 0.664, 10.143], [6.064, 8.851, 5.58], [6.414, 5.715, 10.299], [7.911, 8.738, 12.034], [1.253, 4.799, 8.041], [2.36, 8.7, 12.701], [5.929, 1.92, 22.766], [8.566, 9.01, 20.326], [7.394, 1.918, 24.158], [4.374, 7.237, 16.487], [9.95, 3.708, 20.932], [0.676, 5.421, 22.769], [0.676, 8.925, 22.765], [0.679, 1.924, 22.775], [8.652, 8.934, 22.568], [3.44, 7.174, 24.524], [7.06, 5.716, 19.295], [6.879, 8.675, 19.373], [7.034, 6.882, 16.843], [6.246, 3.666, 24.588], [3.403, 8.935, 22.569], [8.165, 5.433, 17.312], [3.675, -0.201, 15.406], [3.438, 3.672, 24.535], [4.816, 7.169, 23.059], [7.398, 5.418, 24.157], [6.886, 3.74, 17.509], [1.001, 7.173, 24.578], [8.654, 1.922, 22.576], [4.81, 0.171, 23.058], [5.849, 3.807, 19.22], [4.71, 0.16, 20.896], [9.911, 1.987, 18.937], [10.06, 0.174, 23.06], [2.204, 0.228, 20.691], [3.137, 8.386, 15.757], [3.384, 9.062, 20.42], [6.251, 7.169, 24.584], [3.25, 5.332, 20.4], [5.912, 0.091, 18.89], [7.398, 8.922, 24.154], [3.336, 1.906, 20.376], [2.047, 1.935, 18.79], [9.88, 0.117, 20.909], [2.148, 5.421, 24.154], [5.926, 8.92, 22.769], [2.147, 1.922, 24.163], [8.686, 3.673, 24.532], [2.141, 3.62, 20.602], [0.994, 0.171, 24.587], [0.7, 3.518, 17.012], [1.662, 5.673, 19.128], [1.746, 8.468, 19.435], [7.476, 0.455, 20.13], [8.685, 0.17, 24.533], [9.424, 7.158, 20.851], [4.62, 3.747, 20.952], [8.6, 5.28, 20.497], [6.243, 0.171, 24.584], [9.892, 6.509, 16.676], [3.436, 0.174, 24.531], [0.998, 3.675, 24.589], [10.063, 7.174, 23.056], [8.727, 1.917, 20.505], [0.548, 7.222, 18.308], [10.062, 3.67, 23.064], [7.419, 3.462, 20.45], [8.653, 5.424, 22.572], [8.69, 7.175, 24.525], [3.406, 5.418, 22.572], [2.147, 8.925, 24.153], [3.403, 1.926, 22.577], [4.81, 3.667, 23.063], [9.654, 5.175, 18.806], [5.927, 5.417, 22.772], [0.761, 3.582, 19.052], [4.235, 7.171, 20.793], [6.724, 0.588, 17.203], [8.414, 4.475, 15.539], [3.11, 7.752, 13.762], [9.489, 1.721, 15.828], [0.601, 3.491, 14.537], [5.514, 7.205, 18.383], [8.65, 9.196, 15.814], [5.14, 2.138, 12.653], [1.672, 3.318, 12.771], [7.423, 2.304, 15.987], [9.747, 8.844, 18.705], [4.45, 5.202, 18.805], [4.374, 9.236, 18.635], [4.952, 1.981, 19.023], [0.77, 0.113, 19.123], [5.661, 5.644, 14.528], [6.263, 2.645, 14.174], [10.084, 5.457, 14.825], [1.495, 8.08, 16.737]]}, "notes_on_the_results": {"known_limit": "Where our DFT code holds a lanthanide's 4f shell in the core, it uses pslibrary's PAW files with an added f projector. That projector was set by agreement with VASP, so a repeat in VASP isn't wholly independent. "}, "run_times": ["melt and quench of 2 cells with the learned potential PET-MAD, 64 runs (162 atoms): 1,912 to 5,877 s each on 4 vCPUs (AMD EPYC, Intel Xeon).", "r²SCAN relaxation in our DFT code, 126 runs (162 atoms): 134 to 1,678 s each on 16 vCPUs (AMD EPYC, Intel Xeon).", "HSE06 single point in our DFT code, 4 runs (162 atoms): 499 to 772 s each on 16 vCPUs (AMD EPYC)."]}